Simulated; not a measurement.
{"formula": "CaBi2PdO6", "space_group": "R3", "property": "dielectric response", "method": {"name": "r²SCAN perturbation theory, at 0 K", "program": "dft", "known_error": "In our tests of r²SCAN on salts of Pb or Bi, without spin–orbit coupling, the static permittivity was typically 17% from the measured one and up to 68% (12 crystals), and no electronic permittivity under 10 was compared with a measurement."}, "notes": ["r²SCAN can greatly overstate the polar distortion of a salt of Pb or Bi, and the frequencies and the static permittivity may then be well off.", "The indices and the reflectance, at normal incidence, hold well below the gap and above the vibrations, and the polarisability is by Clausius and Mossotti's relation. A single permittivity is a mean over directions, and the single index and the reflectance follow from the mean electronic permittivity. The principal indices are listed lowest first, and the birefringence is their spread.", "Tensors have x along a and y in the plane of a and b, and a Born tensor is that of the atom at its site's listed position, with a row for each direction of the field. An element's sites are numbered in the structure's order.", "The listed frequencies are harmonic, at Γ and transverse, with each degenerate set given once. Stability away from Γ wasn't calculated.", "The static permittivity is for a cell that keeps its shape, so it leaves out any part from a piezoelectric strain.", "The remaining notes are on the crystal's structure and ground state.", "In our tests on compounds of Rh, Ir, Pd, Pt or Au with oxygen or a halogen, the gap in r²SCAN was typically 30 to 50% narrower than HSE06's, which may itself be too wide."], "caution": "Some of these results are doubtful; see the notes after them.", "values": {"static_permittivity": 40.8, "electronic_permittivity": 6.76, "ionic_permittivity": 34.0, "refractive_index": 2.6, "principal_refractive_indices": [2.532, 2.632, 2.632], "birefringence": 0.1, "reflectance_below_the_gap": 0.197, "electronic_polarisability_Å3_per_formula_unit": 22.1, "static_permittivity_tensor": [[49.3, 0, 0], [0, 49.3, 0], [0, 0, 23.8]], "electronic_permittivity_tensor": [[6.93, 0, 0], [0, 6.93, 0], [0, 0, 6.41]], "born_charges_e": [{"site": "Ca", "mean": 2.88, "tensor": [[2.91, 0.44, 0], [-0.44, 2.91, 0], [0, 0, 2.81]]}, {"site": "Bi1", "mean": 4.4, "tensor": [[5.03, -0.53, 0], [0.53, 5.03, 0], [0, 0, 3.14]]}, {"site": "Bi2", "mean": 4.6, "tensor": [[4.23, 0.25, 0], [-0.25, 4.23, 0], [0, 0, 5.35]]}, {"site": "Pd", "mean": 2.54, "tensor": [[2.58, 0.29, 0], [-0.29, 2.58, 0], [0, 0, 2.45]]}, {"site": "O1", "mean": -2.4, "tensor": [[-2.58, -0.2, 0.53], [-0.16, -2.49, -0.87], [0.76, -0.68, -2.12]]}, {"site": "O2", "mean": -2.41, "tensor": [[-1.8, 0.42, -0.42], [0.69, -2.96, -0.27], [-0.44, -0.37, -2.46]]}], "infrared_active_frequencies_cm-1": [66, 107, 135, 141, 227, 235, 256, 258, 273, 287, 357, 373, 374, 448, 477, 518, 610, 640], "permittivity_that_each_adds": [18.7, 0.0, 5.48, 4.0, 0.4, 0.05, 0.83, 1.68, 0.14, 0.07, 0.74, 0.3, 0.19, 0.11, 0.69, 0.33, 0.29, 0.03], "other_optical_frequencies_cm-1": [], "highest_polar_longitudinal_frequency_cm-1": 650}, "structure": {"cell": {"a": 5.8, "c": 14.47}, "sites": [["Ca", "3a", 0, 0, 0], ["Bi", "3a", 0, 0, 0.2189], ["Bi", "3a", 0, 0, 0.7254], ["Pd", "3a", 0, 0, 0.5151], ["O", "9b", 0.0062, 0.4121, 0.7779], ["O", "9b", 0.0457, 0.7636, 0.602]], "relaxed_in": "r²SCAN", "starting_structure": "a calculated one from the Alexandria database"}, "ground_state": {"method": "r²SCAN", "program": "dft", "energy_above_hull_meV_per_atom": 58, "magnetic_order": "none"}, "notes_on_the_results": {"notes": ["The k-mesh may be coarse for the vibrations. It wasn't refined further, since a small error in their forces would change the static permittivity by under 4%.", "Of the 34.0 that the ions add to the mean permittivity, 18.7 comes from the vibration at 66 cm⁻¹ (kinetic energy 75% Bi and 15% O), 5.48 from that at 135 cm⁻¹ (56% Bi, 20% O and 19% Pd) and 4.00 from that at 141 cm⁻¹ (34% O, 32% Bi and 28% Pd). The polar vibrations' mean frequency, weighted by what each adds and taken over inverse squares, is 83 cm⁻¹.", "The lowest optical vibration's kinetic energy is 75% Bi and 15% O, and the highest one's 98% O.", "With so narrow a gap the electronic permittivity can be far off."]}, "run_times": {"this_property": ["r²SCAN DFPT Γ-point phonons, permittivity and Born charges with their ground state (10 atoms, 5×5×5 k-mesh, further k-points of its own for the field's response): 28 s on 16 vCPUs (AMD EPYC)."]}}